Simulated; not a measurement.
{"formula": "LaPtSn3", "space_group": "Cmmm", "property": "surface energy and work function", "of": {"face": "(0 0 1)", "terminations": ["LaSn, with PtSn2 at 2.28 Å beneath it as cut", "PtSn2, with LaSn at 2.28 Å beneath it as cut"]}, "method": {"name": "r²SCAN on a slab", "program": "dft", "known_error": "In our r²SCAN tests, work functions were 0.2 eV too low on average and up to 0.7 (37 faces of 16 crystals), and five elements' mean surface energies within 21% of measurement; compounds' are untested."}, "notes": ["The surface stress is rough: in our test on one face of a metal, it went from 0.8 to 1.9 N/m with the mesh and the thickness.", "The cut breaks 14.0 La–Sn (3.48 to 3.64 Å), 7.0 La–Pt (3.51 Å), 7.0 Sn–Sn (3.25 Å) and 3.5 Pt–Sn (2.66 Å) bonds per nm², for the two new faces together.", "The slab's two sides differ, so its energy and stress are their means, and any pair of numbers is in the order of the terminations.", "The slab is bare and stoichiometric. A learned potential (PET-OMat) chose its cut and starting positions, from which r²SCAN relaxed it, with its middle held. A reconstruction may have been missed, and no other thickness was tried.", "The values leave out spin–orbit coupling.", "The remaining notes are on the crystal's structure and ground state.", "r²SCAN puts grey tin, the reference for Sn, about 0.1 eV per atom too far below white tin, the metal (against the real difference in Mehl et al., arXiv:2010.07168). So a metal's formation energy can be about 0.1 eV too high for each Sn atom, as our fit to measured intermetallics also finds, with a wide scatter. That changes its energy above the hull only where elemental Sn is a competing phase."], "structure": {"cell": {"a": 4.624, "b": 24.687, "c": 4.561}, "sites": [["La", "4i", 0, 0.1672, 0], ["Pt", "4j", 0, 0.3867, 0.5], ["Sn", "4i", 0, 0.4424, 0], ["Sn", "4j", 0, 0.0579, 0.5], ["Sn", "4j", 0, 0.282, 0.5]], "relaxed_in": "r²SCAN", "starting_structure": "a calculated one from the Alexandria database", "slab": {"atoms": 30, "thickness_A": 13.7, "surface_cell": {"a": 4.62, "b": 12.56, "gamma": 79.4}}}, "values": {"mean_surface_energy_J_per_m2": 1.0, "work_function_eV": [3.08, 4.69], "mean_tensile_surface_stress_averaged_over_directions_N_per_m": 0.8, "outer_atoms_move_out_from_slab_middle_A": [{"La": -0.24, "Sn": 0.18}, {"Pt": -0.26, "Sn": {"least": 0.16, "greatest": 0.33}}]}, "ground_state": {"method": "r²SCAN", "program": "dft", "energy_above_hull_meV_per_atom": 11, "magnetic_order": "none"}, "notes_on_the_results": {"notes": ["Another cut of this face gives 1.03 J/m²."]}, "run_times": {"this_property": ["The learned potential PET-OMat, first guess at the structure, which DFT may not use (10 atoms): 7 s on 4 vCPUs (AMD EPYC).", "The learned potential PET-OMat, screening and relaxations of candidate slabs, 3 runs (at most 112 atoms): from 28 s (1 face) to 5.1 min (14 faces) on 16 vCPUs, summing to 6.5 min.", "r²SCAN relaxation in a fixed cell, 4 runs (cell with vacuum): from 15 s (10 atoms, 64 k-points, 5 steps) to 2.4 min (30 atoms, 24 k-points, 13 steps) on 16 vCPUs, summing to 5.2 min.", "r²SCAN single point, 6 runs: from 21 s (10 atoms, 864 k-points) to 1.7 min (40 atoms, 45 k-points, cell with vacuum) on 16 vCPUs (Intel Xeon), summing to 5.7 min.", "r²SCAN single point (10 atoms, 144 k-points, cell with vacuum): 39 s on 4 vCPUs (Intel Xeon).", "Together these used 4.7 vCPU-hours.", "These runs were for 4 cuts of its faces together."]}}